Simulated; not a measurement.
{"formula": "SrIr2Ga3", "space_group": "Cmcm", "property": "plasma frequency and Fermi velocity", "method": {"name": "r²SCAN", "program": "The DFT code and BoltzTraP2 26.3.1", "known_error": "In our tests on 28 metals, its plasma frequencies missed the measured ones by 13% in the median and were mostly too high, most of all in the magnets Fe and FeSn, at 1.7 and 2.6 times the measured."}, "notes": ["BoltzTraP2 interpolated the bands from 1053 irreducible k-points. The sums over the Fermi surface are at 300 K, without spin–orbit coupling. The plasma frequency is Drude's, unscreened. All electrons are taken to have one mean free path λ, which isn't calculated. Correlations that make electrons heavier are left out."], "values": {"plasma_frequency_eV": 3.52, "rms_fermi_velocity_1e5_m_per_s": 5.0, "resistivity_times_mean_free_path_1e-16_ohm_m2": 21.5, "lowest_plasma_frequency_eV": 3.36, "highest_plasma_frequency_eV": 3.67, "resistivity_times_mean_free_path_along_best_axis_1e-16_ohm_m2": 19.4, "resistivity_times_mean_free_path_along_worst_axis_1e-16_ohm_m2": 23.1}, "structure": {"cell": {"a": 10.163, "b": 7.833, "c": 5.659}, "sites": [["Sr", "4c", 0, 0.16, 0.25], ["Ir", "8e", 0.2991, 0, 0], ["Ga", "4c", 0, 0.5634, 0.25], ["Ga", "8g", 0.1903, 0.7808, 0.25]], "relaxed_in": "r²SCAN", "starting_structure": "a calculated one from the Open Quantum Materials Database"}, "ground_state": {"method": "r²SCAN", "program": "dft", "energy_above_hull_meV_per_atom": 0, "magnetic_order": "none"}, "notes_on_the_results": {"notes": ["The plasma frequency is 3.67 eV along b, 3.52 along c and 3.36 along a, with a root mean square of 3.52. On their own k-mesh, these sums have 0.35 states per eV and atom at the Fermi level.", "The resistivity times λ is 19.4 × 10⁻¹⁶ Ω m² along b, 22.4 along c and 23.1 along a, with a harmonic mean of 21.5."]}, "run_times": {"this_property": ["r²SCAN single point with band energies, 7 runs (12 atoms, 200 k-points): from 15 s (bands at 64 k-points) to 38 s (bands at 1,053 k-points) on 16 vCPUs (AMD EPYC), summing to 2.4 min.", "BoltzTraP2, band interpolation and Boltzmann transport, 4 runs (12 atoms, 6 bands): from 5 s (64 irreducible k-points) to 8 s (1,053 irreducible k-points) on 4 vCPUs (AMD EPYC), summing to 23 s.", "Together these used 40 vCPU-minutes."]}}